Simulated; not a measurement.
{"material": "amorphous SiO₂/largely crystalline HfO₂ with an oxide layer of Al", "family": "dipole layers between amorphous silica and largely crystalline hafnia", "design": {"dopant": "Al", "codopant": null, "share": 50}, "added_cations_1e14_per_cm2": {"Al": 7.26}, "method": "Learned potentials made this structure. NEP89 quenched the two films, and PET-MAD relaxed them, and then, with every mass set to 25 u, melted the middle of the stack at 5000 K, held it at 3200 K for 4.5 ps, cooled it to 1400 K in 9 ps and then to 100 K, and relaxed it. r²SCAN at 500 eV (PAW, Γ point, dipole correction) then relaxed it for up to 12 steps, towards 0.12 eV/Å. Atoms tagged 0 stayed where the potentials put them, and those tagged 2 moved as one body. The undoped stacks' and crystalline oxides' values were calculated beforehand in the DFT code, with the same PAW files. A threshold shift is the vacuum step of a blank, which is the same stack with a layer of HfO₂, less this stack's.", "check_against_measurements": "This method missed its check: for six elements, differences between mean shifts were 0.32 V off, where 0.25 was allowed and predicting no change gives 0.44. That supports a large change's direction, and not its size. The other quantities are unchecked. Measured with Al alone, in other stacks: +40 mV for each 10¹⁴/cm² (Suarez-Segovia et al., IEEE Electron Device Letters), and +0.12 V for 0.56 nm of its oxide (Zheng et al., IEEE Transactions on Electron Devices, 2022).", "limits": "There is no silicon channel, gate metal or fixed charge, and the layer was put at the interface by hand. The potentials have no explicit long-range electrostatics. PET-MAD's energies favour large dipoles more than r²SCAN's do, so it probably exaggerates differences between layers. The slab's free faces can set its gap. The melt's height is fixed by an assumed volume for each oxide, which the added thickness mostly repeats.", "note": "This is one small glass. Its step scatters from glass to glass by 0.6 to 1.2 V, depending on the layer, so only the mean of many is a prediction. A state's shares are as the DFT code divides it among the atoms, and another division would give other shares.", "zero_of_the_shifts": "The blank only adds HfO₂ to HfO₂, which should shift nothing, yet its vacuum step lies 0.26 ± 0.05 V from that of the stack with no layer, for an unknown cause. So the zero of these shifts is unsure by about that much, and those from the blank were mostly more negative than the measured ones.", "threshold_shift_of_all_cells_V": {"mean": 0.183, "standard_error": 0.08, "cells": 128, "mean_from_the_stack_with_no_layer": 0.448}, "r2SCAN": {"vacuum_step_hafnia_less_silica_eV": -2.799, "slab_gap_eV": 3.758, "highest_filled_state_shares": {"Si": 0.02, "O": 0.95, "Hf": 0.0, "Al": 0.03}, "lowest_empty_state_shares": {"Si": 0.0, "O": 0.4, "Hf": 0.6, "Al": 0.0}, "threshold_shift_V": 1.199, "largest_force_left_eV_per_angstrom": 0.05, "dopants": {"Al": {"effective_coordination_number": 4.19, "oxygen_bond_angstrom": 1.789, "share_of_its_oxygens_on_Si": 0.36, "share_of_its_oxygens_on_Hf": 0.56}}, "Si_O_Si_bridges": 43, "oxygens_on_one_Si": 10, "O_O_bonds": 0}, "structure_from_the_learned_potentials": {"cell_angstrom": [10.5, 10.5, 28.0], "elements": "Si Si Si Si O Si O O O O O O O O Si O Si O O O O Si Si O Si O Si Si O Si O Si O O Si O O Si Si O Si O O O Si O Si O O O O O O O O Si O O O Si O O O O O O Si O O O Si O O O O Hf Hf Hf O O Hf O Hf O Hf O O Hf O O Hf Hf O O Hf Hf O O Hf Hf O O O O Hf O O Hf O Hf O O Hf O O O O O O O Hf O O O O Hf Hf O O O O O Hf Hf O O O O O O O O Hf Hf Al Al Al O Al Al O Al Al O O O O O O O O O Al O", "tags": "10110101010010101001100110010000001010010001110011011111001011010101111012222222211112211112212111111122111221212121221211121121221112221212222211111111111111111111", "positions_angstrom": [[5.056, 10.257, 11.711], [0.029, 0.477, 6.054], [3.787, 2.443, 11.845], [1.835, 2.386, 9.656], [0.359, 4.674, 5.414], [9.45, 2.596, 10.789], [9.82, 3.483, 7.437], [8.761, 1.291, 11.426], [0.684, 6.24, 7.624], [6.604, 10.268, 11.355], [0.181, 1.954, 5.402], [3.672, 9.9, 7.706], [0.009, 7.577, 9.784], [10.15, 7.222, 5.425], [4.184, 3.994, 9.325], [7.643, 7.976, 5.503], [10.308, 6.155, 9.04], [6.54, 6.491, 7.302], [8.519, 3.264, 5.134], [4.263, 10.034, 10.316], [1.247, 9.07, 11.64], [5.299, 6.483, 8.313], [2.772, 0.63, 7.104], [3.403, 3.351, 13.157], [8.196, 10.293, 11.233], [7.267, 3.893, 7.356], [9.726, 9.904, 8.575], [3.242, 3.26, 14.791], [4.418, 3.445, 7.805], [9.18, 8.419, 5.93], [9.658, 9.838, 5.254], [4.358, 3.107, 6.235], [4.987, 6.878, 5.223], [2.139, 1.494, 8.332], [10.109, 5.136, 11.936], [1.559, 10.446, 6.262], [4.737, 9.115, 12.834], [0.732, 6.16, 5.994], [6.57, 6.749, 5.713], [5.166, 7.988, 8.926], [3.713, 6.039, 5.886], [9.44, 8.628, 7.549], [3.912, 6.239, 7.489], [4.655, 3.199, 10.678], [3.934, 9.037, 9.084], [4.029, 9.496, 15.486], [8.556, 4.02, 8.311], [9.779, 0.637, 7.498], [4.65, 1.182, 12.359], [8.687, 5.737, 12.472], [2.232, 6.563, 5.492], [0.256, 2.298, 9.885], [5.131, 5.332, 9.442], [8.741, 9.303, 12.383], [8.39, 3.229, 9.708], [1.179, 8.652, 10.116], [7.074, 5.351, 5.063], [8.817, 5.601, 8.634], [9.864, 3.514, 12.06], [9.993, 3.36, 5.825], [0.085, 5.201, 10.345], [2.471, 1.869, 11.073], [3.708, 4.437, 5.537], [0.686, 9.925, 9.242], [3.584, 1.677, 6.146], [0.796, 5.765, 12.81], [7.146, 3.866, 5.731], [2.539, 3.867, 9.425], [2.609, 8.195, 9.509], [8.582, 9.896, 9.701], [3.615, 8.924, 13.974], [5.812, 2.971, 5.501], [0.962, 2.818, 18.343], [0.812, 6.657, 22.884], [7.816, 6.656, 22.877], [4.315, 0.038, 21.407], [6.064, 2.702, 22.507], [7.815, 0.04, 21.408], [6.064, 4.173, 21.114], [9.567, 6.701, 20.922], [9.564, 2.702, 22.514], [8.474, 7.272, 14.769], [4.416, 9.457, 17.581], [7.975, 2.82, 18.916], [0.906, 9.498, 17.719], [6.066, 6.7, 20.921], [9.565, 4.173, 21.123], [7.858, 4.205, 17.318], [6.133, 8.375, 17.228], [4.427, 5.515, 19.281], [7.749, 9.61, 17.548], [7.815, 5.287, 21.404], [7.811, 3.85, 22.934], [0.755, 5.537, 19.153], [0.815, 5.289, 21.41], [9.77, 1.052, 15.424], [9.481, 5.638, 17.158], [9.402, 2.864, 16.676], [0.946, 4.515, 16.955], [2.606, 1.657, 18.874], [7.467, 4.722, 15.337], [4.064, 2.908, 18.646], [2.561, 1.453, 20.925], [2.564, 9.426, 21.123], [9.654, 1.785, 18.789], [0.849, 0.345, 19.287], [4.374, 0.343, 19.285], [0.813, 0.04, 21.41], [6.066, 1.45, 20.924], [6.084, 6.928, 18.758], [2.561, 6.704, 20.926], [10.373, 0.726, 13.626], [4.315, 5.288, 21.406], [9.744, 8.25, 17.119], [4.316, 6.654, 22.88], [6.055, 3.343, 17.46], [9.564, 9.424, 21.118], [4.315, 3.847, 22.933], [4.348, 8.034, 19.039], [6.065, 9.422, 21.118], [6.063, 1.762, 18.776], [7.759, 0.311, 19.26], [7.768, 5.519, 19.106], [0.814, 1.407, 22.885], [6.092, 0.383, 17.325], [9.593, 6.903, 18.877], [2.564, 2.702, 22.51], [9.539, 0.312, 17.467], [7.813, 9.098, 22.935], [0.811, 9.1, 22.935], [2.515, 8.289, 17.371], [0.776, 8.06, 19.178], [2.578, 6.821, 18.819], [2.563, 7.952, 22.511], [4.315, 9.097, 22.934], [0.815, 3.85, 22.937], [2.733, 5.221, 17.487], [7.815, 1.407, 22.884], [0.94, 0.098, 15.89], [4.314, 1.405, 22.879], [2.565, 4.174, 21.121], [9.564, 1.453, 20.928], [6.065, 7.95, 22.507], [9.564, 7.951, 22.508], [5.702, 5.314, 15.34], [9.75, 6.948, 15.92], [0.841, 9.85, 13.111], [4.306, 4.255, 15.569], [8.911, 8.854, 14.034], [4.472, 4.433, 17.699], [0.19, 8.428, 14.092], [7.676, 5.916, 13.864], [2.699, 0.331, 15.479], [8.426, 10.039, 15.323], [0.782, 6.209, 15.567], [7.896, 8.094, 18.956], [2.757, 0.322, 17.379], [3.554, 1.783, 15.279], [5.693, 5.767, 17.096], [2.464, 10.131, 13.787], [5.978, 6.228, 13.928], [1.743, 3.596, 15.41], [1.274, 6.919, 13.983], [2.9, 7.508, 13.999]]}, "structure_after_r2SCAN": {"cell_angstrom": [10.5, 10.5, 28.0], "elements": "Si Si Si Si O Si O O O O O O O O Si O Si O O O O Si Si O Si O Si Si O Si O Si O O Si O O Si Si O Si O O O Si O Si O O O O O O O O Si O O O Si O O O O O O Si O O O Si O O O O Hf Hf Hf O O Hf O Hf O Hf O O Hf O O Hf Hf O O Hf Hf O O Hf Hf O O O O Hf O O Hf O Hf O O Hf O O O O O O O Hf O O O O Hf Hf O O O O O Hf Hf O O O O O O O O Hf Hf Al Al Al O Al Al O Al Al O O O O O O O O O Al O", "tags": "10110101010010101001100110010000001010010001110011011111001011010101111012222222211112211112212111111122111221212121221211121121221112221212222211111111111111111111", "positions_angstrom": [[5.151, 10.209, 11.587], [0.029, 0.477, 6.054], [3.916, 2.368, 11.737], [1.881, 2.377, 9.659], [0.359, 4.674, 5.414], [9.5, 2.585, 10.771], [9.82, 3.483, 7.437], [8.832, 1.289, 11.449], [0.684, 6.24, 7.624], [6.674, 10.336, 11.211], [0.181, 1.954, 5.402], [3.672, 9.9, 7.706], [0.0, 7.52, 9.798], [10.15, 7.222, 5.425], [4.233, 3.979, 9.311], [7.643, 7.976, 5.503], [10.318, 6.127, 9.0], [6.54, 6.491, 7.302], [8.519, 3.264, 5.134], [4.245, 9.999, 10.275], [1.423, 8.875, 11.578], [5.299, 6.483, 8.313], [2.772, 0.63, 7.104], [3.641, 3.356, 13.012], [8.259, 10.305, 11.194], [7.267, 3.893, 7.356], [9.726, 9.904, 8.575], [3.569, 3.178, 14.625], [4.418, 3.445, 7.805], [9.18, 8.419, 5.93], [9.658, 9.838, 5.254], [4.358, 3.107, 6.235], [4.987, 6.878, 5.223], [2.139, 1.494, 8.332], [10.307, 5.101, 11.791], [1.559, 10.446, 6.262], [5.015, 8.976, 12.64], [0.732, 6.16, 5.994], [6.57, 6.749, 5.713], [5.189, 7.988, 8.917], [3.713, 6.039, 5.886], [9.44, 8.628, 7.549], [3.912, 6.239, 7.489], [4.784, 3.083, 10.562], [3.934, 9.003, 9.037], [4.418, 9.388, 15.264], [8.556, 4.02, 8.311], [9.779, 0.637, 7.498], [4.722, 1.093, 12.299], [8.948, 5.836, 12.275], [2.232, 6.563, 5.492], [0.304, 2.266, 9.888], [5.143, 5.335, 9.452], [8.803, 9.261, 12.288], [8.423, 3.224, 9.716], [1.21, 8.566, 10.04], [7.074, 5.351, 5.063], [8.817, 5.601, 8.634], [9.952, 3.514, 12.026], [9.993, 3.36, 5.825], [0.216, 5.102, 10.202], [2.543, 1.826, 11.056], [3.708, 4.437, 5.537], [0.677, 9.886, 9.272], [3.584, 1.677, 6.146], [1.06, 5.666, 12.611], [7.146, 3.866, 5.731], [2.596, 3.858, 9.48], [2.613, 8.124, 9.376], [8.58, 9.917, 9.664], [3.943, 8.761, 13.802], [5.812, 2.971, 5.501], [1.363, 2.728, 18.124], [1.235, 6.566, 22.605], [8.239, 6.566, 22.598], [4.738, -0.053, 21.127], [6.488, 2.612, 22.228], [8.238, -0.051, 21.129], [6.488, 4.082, 20.835], [9.99, 6.61, 20.642], [9.987, 2.611, 22.234], [8.727, 7.212, 14.633], [4.831, 9.365, 17.335], [8.374, 2.737, 18.634], [1.314, 9.411, 17.461], [6.489, 6.61, 20.642], [9.989, 4.082, 20.843], [8.237, 4.14, 17.049], [6.539, 8.291, 16.98], [4.84, 5.417, 19.013], [8.154, 9.536, 17.281], [8.238, 5.197, 21.124], [8.234, 3.759, 22.655], [1.138, 5.443, 18.864], [1.238, 5.199, 21.13], [10.136, 1.007, 15.206], [9.824, 5.598, 16.888], [9.82, 2.834, 16.432], [1.281, 4.454, 16.748], [3.005, 1.569, 18.603], [7.792, 4.628, 15.066], [4.461, 2.815, 18.372], [2.985, 1.362, 20.645], [2.987, 9.335, 20.844], [10.061, 1.716, 18.541], [1.266, 0.251, 19.024], [4.787, 0.256, 19.018], [1.236, -0.051, 21.13], [6.49, 1.359, 20.644], [6.497, 6.841, 18.491], [2.984, 6.613, 20.646], [10.692, 0.622, 13.417], [4.738, 5.198, 21.126], [10.159, 8.19, 16.869], [4.74, 6.564, 22.6], [6.45, 3.257, 17.198], [9.987, 9.334, 20.838], [4.739, 3.757, 22.653], [4.755, 7.939, 18.782], [6.489, 9.331, 20.838], [6.469, 1.68, 18.498], [8.171, 0.23, 18.996], [8.171, 5.432, 18.854], [1.237, 1.316, 22.605], [6.499, 0.306, 17.058], [9.99, 6.837, 18.6], [2.988, 2.611, 22.23], [9.943, 0.255, 17.226], [8.236, 9.008, 22.655], [1.235, 9.009, 22.656], [2.92, 8.198, 17.109], [1.189, 7.971, 18.918], [2.991, 6.738, 18.539], [2.987, 7.861, 22.232], [4.738, 9.006, 22.654], [1.238, 3.759, 22.658], [3.112, 5.136, 17.245], [8.238, 1.316, 22.604], [1.32, 0.054, 15.658], [4.737, 1.315, 22.599], [2.988, 4.084, 20.841], [9.987, 1.362, 20.648], [6.488, 7.86, 22.228], [9.987, 7.86, 22.228], [6.035, 5.208, 15.104], [10.133, 6.915, 15.637], [1.153, 9.732, 13.009], [4.654, 4.151, 15.397], [9.157, 8.775, 13.875], [4.85, 4.342, 17.432], [0.445, 8.302, 13.979], [7.94, 5.9, 13.659], [3.088, 0.239, 15.254], [8.773, 9.985, 15.156], [1.143, 6.103, 15.339], [8.307, 8.012, 18.694], [3.158, 0.219, 17.128], [3.926, 1.695, 15.052], [6.09, 5.68, 16.846], [2.785, 9.962, 13.627], [6.242, 6.172, 13.727], [2.082, 3.471, 15.257], [1.597, 6.802, 13.752], [3.222, 7.355, 13.834]]}, "run_times": ["melt and quench of 2 cells with the learned potential PET-MAD, 64 runs (164 atoms): 2,243 to 5,578 s each on 4 vCPUs (AMD EPYC, Intel Xeon).", "r²SCAN relaxation, 128 runs (164 atoms): 92 to 671 s each on 16 vCPUs (AMD EPYC, Intel Xeon).", "HSE06 single point, 4 runs (164 atoms): 344 to 856 s each on 16 vCPUs (AMD EPYC, Intel Xeon)."]}